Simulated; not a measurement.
{"series": "Sb on Ge's site in different crystals, at a charge of +1, as a scatterer of heat", "what_changes": "the host, in order of its own conductivity", "about": "These values are gathered from the members' own records, and the series may have further members that aren't given here. A pair of members is compared in the methods that have both. The methods disagree on it if two put it in opposite orders, each by more than any stated margin, and it's otherwise too close to tell if one is within that margin. Signs are counted likewise. A percentage is null where the mean size is within the margin. Agreement between methods doesn't show that they're right.", "quantities": [{"quantity": "the thermal resistivity that 1e20 defects per cm³ add at 300 K, in m K/kW", "methods_and_checks": ["Each value is from VASP's force constants in that method, our T-matrix for one defect, and phono3py's Boltzmann equation, with our own sum over the three lowest branches. HSE06 and PBEsol take part of their force constants from r²SCAN, so the three aren't independent. Scattering by free carriers is left out, and for dopants that give them the measured added resistivity is typically four times r²SCAN's. For other impurities r²SCAN's is typically off by a factor of 1.6, either way. Both missed our pass mark of 1.5. Defects nearly always lower the conductivity, so the tally of signs says little here."], "members": [{"member": "rutile GeO2", "r²SCAN": 1.96, "HSE06": 1.79, "PBEsol": 2.23}, {"member": "Ge", "r²SCAN": 3.98, "HSE06": 3.58, "PBEsol": 4.24}, {"member": "ordered SiGe", "r²SCAN": 5.31, "HSE06": 4.89, "PBEsol": 5.43}], "agreement": {"all methods": {"on_each_member's_sign": {"agree": 3, "disagree": 0}, "on_each_pair's_order": {"agree": 3, "disagree": 0}}, "HSE06 against r²SCAN": {"on_each_member's_sign": {"agree": 3, "disagree": 0}, "on_each_pair's_order": {"agree": 3, "disagree": 0}, "mean_difference": -0.33, "mean_absolute_difference_as_percent_of_the_mean_size": 8.8, "mean_absolute_difference_in_changes_between_members_as_percent_of_their_mean_size": 7.5}, "PBEsol against r²SCAN": {"on_each_member's_sign": {"agree": 3, "disagree": 0}, "on_each_pair's_order": {"agree": 3, "disagree": 0}, "mean_difference": 0.217, "mean_absolute_difference_as_percent_of_the_mean_size": 5.8, "mean_absolute_difference_in_changes_between_members_as_percent_of_their_mean_size": 4.5}}}, {"quantity": "the fall in the conductivity, as a mean over directions, at 300 K with 1e20 defects per cm³, in per cent", "methods_and_checks": ["Each value is from VASP's force constants in that method, our T-matrix for one defect, and phono3py's Boltzmann equation, with our own sum over the three lowest branches. HSE06 and PBEsol take part of their force constants from r²SCAN, so the three aren't independent. Scattering by free carriers is left out, and for dopants that give them the measured added resistivity is typically four times r²SCAN's. For other impurities r²SCAN's is typically off by a factor of 1.6, either way. Both missed our pass mark of 1.5. Defects nearly always lower the conductivity, so the tally of signs says little here."], "members": [{"member": "rutile GeO2", "r²SCAN": 9.4, "HSE06": 8.5, "PBEsol": 9.1}, {"member": "Ge", "r²SCAN": 18.7, "HSE06": 18.5, "PBEsol": 17.0}, {"member": "ordered SiGe", "r²SCAN": 40.5, "HSE06": 39.5, "PBEsol": 36.8}], "agreement": {"margin": 1.0, "all methods": {"on_each_member's_sign": {"agree": 3, "disagree": 0}, "on_each_pair's_order": {"agree": 3, "disagree": 0}}, "HSE06 against r²SCAN": {"on_each_member's_sign": {"agree": 3, "disagree": 0}, "on_each_pair's_order": {"agree": 3, "disagree": 0}, "mean_difference": -0.7, "mean_absolute_difference_as_percent_of_the_mean_size": 3.1, "mean_absolute_difference_in_changes_between_members_as_percent_of_their_mean_size": 2.6}, "PBEsol against r²SCAN": {"on_each_member's_sign": {"agree": 3, "disagree": 0}, "on_each_pair's_order": {"agree": 3, "disagree": 0}, "mean_difference": -1.9, "mean_absolute_difference_as_percent_of_the_mean_size": 8.3, "mean_absolute_difference_in_changes_between_members_as_percent_of_their_mean_size": 10.9}}}, {"quantity": "the guest's mean stiffness against being moved alone, as a change in per cent from that of the atom that it replaces", "methods_and_checks": ["Each value is from VASP's force constants in that method, our T-matrix for one defect, and phono3py's Boltzmann equation, with our own sum over the three lowest branches. HSE06 and PBEsol take part of their force constants from r²SCAN, so the three aren't independent. Scattering by free carriers is left out, and for dopants that give them the measured added resistivity is typically four times r²SCAN's. For other impurities r²SCAN's is typically off by a factor of 1.6, either way. Both missed our pass mark of 1.5."], "members": [{"member": "rutile GeO2", "r²SCAN": 47.0, "HSE06": 53.0, "PBEsol": 50.0}, {"member": "Ge", "r²SCAN": -4.0, "HSE06": -3.0, "PBEsol": -5.0}, {"member": "ordered SiGe", "r²SCAN": -3.0, "HSE06": -2.0, "PBEsol": -4.0}], "agreement": {"margin": 2.0, "all methods": {"on_each_member's_sign": {"agree": 2, "disagree": 0, "too_close_to_tell": 1}, "on_each_pair's_order": {"agree": 2, "disagree": 0, "too_close_to_tell": 1}}, "HSE06 against r²SCAN": {"on_each_member's_sign": {"agree": 2, "disagree": 0, "too_close_to_tell": 1}, "on_each_pair's_order": {"agree": 2, "disagree": 0, "too_close_to_tell": 1}, "mean_difference": 2.67, "mean_absolute_difference_as_percent_of_the_mean_size": 14.8, "mean_absolute_difference_in_changes_between_members_as_percent_of_their_mean_size": 9.8}, "PBEsol against r²SCAN": {"on_each_member's_sign": {"agree": 3, "disagree": 0}, "on_each_pair's_order": {"agree": 2, "disagree": 0, "too_close_to_tell": 1}, "mean_difference": 0.333, "mean_absolute_difference_as_percent_of_the_mean_size": 9.3, "mean_absolute_difference_in_changes_between_members_as_percent_of_their_mean_size": 7.8}}}]}